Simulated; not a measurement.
{"material": "amorphous SiO₂/largely crystalline HfO₂ with an oxide layer of 50% Al and 50% Ga", "family": "dipole layers between amorphous silica and largely crystalline hafnia", "design": {"dopant": "Ga", "codopant": "Al", "share": 50}, "added_cations_1e14_per_cm2": {"Al": 3.63, "Ga": 3.63}, "method": "Learned potentials made this structure. NEP89 quenched the two films, and PET-MAD relaxed them, and then, with every mass set to 25 u, melted the middle of the stack at 5000 K, held it at 3200 K for 4.5 ps, cooled it to 1400 K in 9 ps and then to 100 K, and relaxed it. r²SCAN at 500 eV (PAW, Γ point, dipole correction) then relaxed it for up to 12 steps, towards 0.12 eV/Å. Atoms tagged 0 stayed where the potentials put them, and those tagged 2 moved as one body. The undoped stacks' and crystalline oxides' values were calculated beforehand in the DFT code, with the same PAW files. A threshold shift is the vacuum step of a blank, which is the same stack with a layer of HfO₂, less this stack's.", "check_against_measurements": "This method missed its check: for six elements, differences between mean shifts were 0.32 V off, where 0.25 was allowed and predicting no change gives 0.44. That supports a large change's direction, and not its size. The other quantities are unchecked. Measured with Al alone, in other stacks: +40 mV for each 10¹⁴/cm² (Suarez-Segovia et al., IEEE Electron Device Letters), and +0.12 V for 0.56 nm of its oxide (Zheng et al., IEEE Transactions on Electron Devices, 2022). No measured shift was compared for Ga.", "limits": "There is no silicon channel, gate metal or fixed charge, and the layer was put at the interface by hand. The potentials have no explicit long-range electrostatics. PET-MAD's energies favour large dipoles more than r²SCAN's do, so it probably exaggerates differences between layers. The slab's free faces can set its gap. The melt's height is fixed by an assumed volume for each oxide, which the added thickness mostly repeats.", "note": "This is one small glass. Its step scatters from glass to glass by 0.6 to 1.2 V, depending on the layer, so only the mean of many is a prediction. A state's shares are as the DFT code divides it among the atoms, and another division would give other shares.", "zero_of_the_shifts": "The blank only adds HfO₂ to HfO₂, which should shift nothing, yet its vacuum step lies 0.26 ± 0.05 V from that of the stack with no layer, for an unknown cause. So the zero of these shifts is unsure by about that much, and those from the blank were mostly more negative than the measured ones.", "threshold_shift_of_all_cells_V": {"mean": 0.173, "standard_error": 0.076, "cells": 128, "mean_from_the_stack_with_no_layer": 0.437}, "r2SCAN": {"vacuum_step_hafnia_less_silica_eV": -2.571, "slab_gap_eV": 3.923, "highest_filled_state_shares": {"O": 0.96, "Si": 0.03, "Hf": 0.0, "Al": 0.0, "Ga": 0.01}, "lowest_empty_state_shares": {"O": 0.5, "Si": 0.02, "Hf": 0.08, "Al": 0.04, "Ga": 0.37}, "threshold_shift_V": 0.627, "largest_force_left_eV_per_angstrom": 0.108, "dopants": {"Al": {"effective_coordination_number": 3.9, "oxygen_bond_angstrom": 1.763, "share_of_its_oxygens_on_Si": 0.5, "share_of_its_oxygens_on_Hf": 0.36}, "Ga": {"effective_coordination_number": 3.87, "oxygen_bond_angstrom": 1.883, "share_of_its_oxygens_on_Si": 0.5, "share_of_its_oxygens_on_Hf": 0.36}}, "Si_O_Si_bridges": 42, "oxygens_on_one_Si": 12, "O_O_bonds": 0}, "structure_from_the_learned_potentials": {"cell_angstrom": [10.5, 10.5, 29.0], "elements": "O O O O O Si Si O Si Si Si Si O O O O O O Si O O O Si O Si Si O Si Si O O O O O O Si O O O O Si O O O O Si Si Si O O O Si Si Si O O O O O O O Si O O O Si O O Si Si O O Hf Hf O Hf Hf O Hf O O O O O Hf O O O O Hf O O Hf Hf Hf Hf Hf O Hf O O Hf Hf O O O O O O O O Hf O O Hf O Hf O O O O O Hf O O Hf O O O O O Hf O O O O Hf O Hf O O O Hf O Al Al O Ga Ga O O O O O O Ga O O Al O Ga O O Al", "tags": "11100010101011010011110001001100010111001110101101010011110111000111000021212112221112111112212111112221211122222222222121111112212221112112122211111111111111111111", "positions_angstrom": [[6.972, 0.703, 9.735], [1.222, 8.028, 9.557], [8.299, 6.196, 14.772], [3.056, 2.138, 5.505], [9.836, 2.84, 7.798], [6.588, 8.017, 8.755], [8.822, 6.592, 13.242], [6.633, 6.939, 7.551], [2.814, 8.255, 9.559], [5.746, 5.693, 7.063], [6.195, 1.608, 10.874], [9.728, 3.36, 6.244], [8.745, 9.826, 10.815], [3.53, 2.318, 13.591], [7.892, 8.933, 8.6], [2.077, 1.447, 11.641], [4.562, 0.267, 6.672], [6.863, 2.815, 7.738], [6.252, 7.155, 11.869], [9.896, 1.446, 12.471], [7.344, 2.15, 11.889], [6.431, 7.486, 10.283], [1.737, 2.535, 6.339], [1.404, 1.349, 7.415], [3.181, 6.99, 6.918], [0.536, 6.646, 9.981], [0.522, 5.616, 8.747], [4.098, 9.515, 7.539], [9.737, 8.756, 11.518], [3.077, 10.277, 13.229], [2.936, 9.624, 8.691], [5.341, 8.984, 8.428], [10.031, 4.957, 6.369], [9.268, 8.165, 12.981], [1.696, 6.51, 6.517], [0.567, 0.896, 11.443], [3.438, 8.326, 11.013], [1.92, 6.932, 13.349], [3.284, 7.019, 8.553], [5.412, 4.876, 8.424], [3.436, 1.134, 12.466], [0.307, 1.538, 9.97], [4.91, 6.396, 12.29], [1.871, 3.975, 7.107], [4.875, 1.018, 11.662], [6.883, 3.196, 6.143], [1.173, 5.666, 12.693], [2.425, 3.324, 14.274], [3.531, 8.483, 6.416], [1.795, 4.256, 13.126], [0.426, 2.668, 5.383], [5.724, 8.783, 14.35], [5.512, 3.273, 8.538], [0.095, 1.511, 8.37], [9.717, 7.337, 10.661], [7.553, 6.265, 12.293], [1.336, 5.789, 11.087], [10.088, 5.625, 13.035], [6.562, 4.777, 6.014], [7.692, 0.686, 14.015], [0.543, 9.752, 11.655], [8.295, 10.303, 9.322], [9.449, 0.382, 8.273], [4.343, 6.039, 6.338], [8.344, 2.953, 5.536], [8.401, 1.778, 13.064], [5.579, 2.872, 10.076], [6.272, 8.543, 12.838], [0.892, 5.282, 7.209], [4.426, 1.811, 6.296], [4.299, 2.592, 7.719], [5.72, 2.302, 5.448], [7.529, 1.748, 23.187], [0.586, 2.646, 19.484], [2.276, 0.604, 23.606], [0.481, 7.985, 19.437], [4.028, 1.755, 23.187], [8.992, 1.598, 19.282], [9.173, 0.124, 17.957], [2.273, 5.858, 23.614], [0.525, 3.008, 21.608], [9.276, 8.298, 23.556], [5.92, 6.902, 19.553], [0.569, 6.506, 17.878], [4.097, 2.698, 19.421], [5.78, 0.604, 23.61], [2.388, 1.607, 19.748], [4.391, 3.883, 17.739], [4.085, 9.229, 17.939], [7.468, 2.85, 19.597], [2.135, 10.017, 15.982], [0.523, 5.533, 21.8], [4.023, 7.008, 23.184], [2.319, 0.114, 18.235], [9.276, 9.666, 22.078], [5.86, 5.427, 18.15], [7.666, 7.968, 19.506], [5.686, 4.167, 19.954], [9.411, 5.194, 18.178], [9.306, 6.773, 19.678], [9.273, 5.856, 23.617], [0.525, 1.751, 23.187], [5.777, 9.669, 22.081], [5.886, 1.578, 19.553], [5.775, 5.86, 23.614], [2.266, 9.378, 19.866], [7.079, 0.962, 17.004], [9.462, 8.523, 15.887], [7.528, 0.283, 21.789], [5.775, 3.046, 23.561], [9.276, 3.043, 23.57], [2.275, 9.672, 22.078], [2.272, 8.299, 23.55], [0.525, 8.259, 21.597], [7.526, 7.005, 23.186], [0.525, 0.286, 21.792], [9.275, 4.415, 22.095], [7.535, 3.006, 21.608], [5.772, 8.3, 23.556], [5.728, 9.389, 19.966], [4.026, 8.26, 21.598], [9.177, 4.006, 16.367], [2.248, 5.436, 18.326], [7.836, 6.658, 17.593], [1.251, 2.52, 15.031], [5.707, 0.005, 18.23], [2.24, 6.861, 19.748], [7.53, 8.255, 21.6], [4.025, 5.532, 21.801], [6.094, 2.8, 15.24], [4.029, 0.286, 21.794], [5.776, 4.42, 22.092], [2.277, 3.046, 23.562], [0.617, 1.223, 18.099], [0.676, 4.012, 18.039], [2.428, 4.137, 19.88], [0.524, 7.007, 23.184], [9.357, 4.066, 19.936], [4.059, 7.936, 19.469], [9.274, 0.599, 23.608], [9.332, 9.381, 19.898], [7.528, 5.532, 21.8], [2.273, 4.419, 22.09], [4.027, 3.008, 21.605], [6.585, 1.098, 15.296], [3.435, 9.83, 14.822], [3.994, 6.421, 17.98], [7.623, 4.264, 15.326], [3.486, 7.491, 12.638], [3.286, 4.188, 15.334], [6.075, 5.133, 16.086], [6.612, 8.258, 15.533], [8.693, 3.056, 14.108], [7.522, 9.338, 18.081], [4.154, 8.234, 14.362], [0.326, 9.646, 15.9], [0.457, 9.323, 17.873], [7.502, 4.194, 18.187], [4.842, 3.838, 15.953], [4.027, 1.235, 17.855], [10.029, 2.572, 15.483], [5.249, 10.345, 14.957], [9.755, 0.756, 16.038], [8.079, 7.505, 16.013]]}, "structure_after_r2SCAN": {"cell_angstrom": [10.5, 10.5, 29.0], "elements": "O O O O O Si Si O Si Si Si Si O O O O O O Si O O O Si O Si Si O Si Si O O O O O O Si O O O O Si O O O O Si Si Si O O O Si Si Si O O O O O O O Si O O O Si O O Si Si O O Hf Hf O Hf Hf O Hf O O O O O Hf O O O O Hf O O Hf Hf Hf Hf Hf O Hf O O Hf Hf O O O O O O O O Hf O O Hf O Hf O O O O O Hf O O Hf O O O O O Hf O O O O Hf O Hf O O O Hf O Al Al O Ga Ga O O O O O O Ga O O Al O Ga O O Al", "tags": "11100010101011010011110001001100010111001110101101010011110111000111000021212112221112111112212111112221211122222222222121111112212221112112122211111111111111111111", "positions_angstrom": [[7.094, 0.717, 9.716], [1.268, 8.049, 9.562], [8.662, 6.101, 14.664], [3.056, 2.138, 5.505], [9.836, 2.84, 7.798], [6.588, 8.017, 8.755], [9.101, 6.512, 13.117], [6.633, 6.939, 7.551], [2.862, 8.257, 9.561], [5.746, 5.693, 7.063], [6.37, 1.632, 10.845], [9.728, 3.36, 6.244], [8.865, 9.785, 10.8], [3.871, 2.329, 13.416], [7.892, 8.933, 8.6], [2.322, 1.337, 11.557], [4.562, 0.267, 6.672], [6.863, 2.815, 7.738], [6.496, 7.051, 11.826], [10.173, 1.454, 12.39], [7.556, 2.155, 11.846], [6.544, 7.42, 10.254], [1.737, 2.535, 6.339], [1.404, 1.349, 7.415], [3.181, 6.99, 6.918], [0.647, 6.632, 9.969], [0.522, 5.616, 8.747], [4.098, 9.515, 7.539], [9.884, 8.733, 11.488], [3.377, 10.246, 13.21], [2.936, 9.624, 8.691], [5.341, 8.984, 8.428], [10.031, 4.957, 6.369], [9.468, 8.113, 12.955], [1.696, 6.51, 6.517], [0.796, 0.842, 11.367], [3.564, 8.309, 10.982], [2.183, 6.942, 13.314], [3.284, 7.019, 8.553], [5.412, 4.876, 8.424], [3.69, 1.078, 12.386], [0.452, 1.504, 9.934], [5.144, 6.329, 12.275], [1.871, 3.975, 7.107], [5.116, 0.917, 11.603], [6.883, 3.196, 6.143], [1.471, 5.673, 12.62], [2.813, 3.323, 14.161], [3.531, 8.483, 6.416], [2.172, 4.304, 13.062], [0.426, 2.668, 5.383], [6.136, 8.667, 14.295], [5.512, 3.273, 8.538], [0.095, 1.511, 8.37], [9.827, 7.28, 10.68], [7.801, 6.148, 12.22], [1.582, 5.827, 11.013], [10.382, 5.566, 12.919], [6.562, 4.777, 6.014], [8.077, 0.582, 13.886], [0.7, 9.711, 11.612], [8.356, 10.269, 9.322], [9.449, 0.382, 8.273], [4.343, 6.039, 6.338], [8.344, 2.953, 5.536], [8.673, 1.739, 12.949], [5.67, 2.875, 10.082], [6.618, 8.44, 12.768], [0.892, 5.282, 7.209], [4.426, 1.811, 6.296], [4.299, 2.592, 7.719], [5.72, 2.302, 5.448], [8.195, 1.513, 23.021], [1.224, 2.469, 19.321], [2.942, 0.37, 23.44], [1.134, 7.752, 19.268], [4.694, 1.52, 23.02], [9.608, 1.409, 19.14], [9.815, -0.064, 17.845], [2.939, 5.623, 23.448], [1.191, 2.773, 21.442], [9.942, 8.063, 23.39], [6.556, 6.699, 19.433], [1.227, 6.304, 17.709], [4.716, 2.49, 19.267], [6.446, 0.369, 23.444], [3.018, 1.4, 19.612], [4.904, 3.743, 17.617], [4.703, 9.046, 17.786], [8.093, 2.658, 19.425], [2.66, 9.932, 15.922], [1.189, 5.298, 21.633], [4.689, 6.773, 23.018], [2.941, -0.077, 18.104], [9.942, 9.431, 21.911], [6.478, 5.244, 18.036], [8.299, 7.779, 19.332], [6.319, 3.956, 19.793], [10.06, 5.013, 18.003], [9.942, 6.574, 19.499], [9.939, 5.621, 23.451], [1.191, 1.516, 23.021], [6.443, 9.434, 21.915], [6.517, 1.384, 19.398], [6.441, 5.625, 23.447], [2.905, 9.151, 19.713], [7.617, 0.826, 16.853], [10.028, 8.339, 15.748], [8.194, 0.048, 21.623], [6.441, 2.812, 23.395], [9.943, 2.808, 23.403], [2.941, 9.437, 21.912], [2.938, 8.064, 23.384], [1.191, 8.024, 21.431], [8.192, 6.77, 23.02], [1.191, 0.051, 21.625], [9.941, 4.18, 21.928], [8.201, 2.771, 21.442], [6.438, 8.066, 23.39], [6.391, 9.181, 19.795], [4.692, 8.025, 21.432], [9.733, 3.941, 16.184], [2.914, 5.215, 18.123], [8.404, 6.507, 17.454], [1.655, 2.451, 14.852], [6.326, -0.177, 18.07], [2.893, 6.632, 19.572], [8.196, 8.02, 21.434], [4.691, 5.298, 21.635], [6.472, 2.65, 15.132], [4.695, 0.051, 21.628], [6.442, 4.186, 21.925], [2.944, 2.811, 23.395], [1.234, 1.021, 17.98], [1.301, 3.812, 17.858], [3.053, 3.927, 19.712], [1.19, 6.772, 23.017], [10.007, 3.867, 19.764], [4.694, 7.736, 19.299], [9.94, 0.365, 23.441], [9.974, 9.17, 19.749], [8.194, 5.297, 21.634], [2.939, 4.184, 21.924], [4.694, 2.773, 21.438], [7.016, 0.996, 15.193], [3.91, 9.778, 14.739], [4.645, 6.266, 17.82], [8.12, 4.229, 15.197], [3.757, 7.471, 12.586], [3.691, 4.11, 15.282], [6.566, 4.99, 15.967], [7.08, 8.173, 15.456], [9.026, 2.974, 14.026], [8.167, 9.168, 17.912], [4.549, 8.16, 14.306], [0.878, 9.474, 15.767], [1.058, 9.11, 17.73], [8.127, 4.023, 18.037], [5.291, 3.732, 15.816], [4.637, 1.056, 17.712], [10.447, 2.422, 15.319], [5.692, 10.238, 14.877], [10.299, 0.6, 15.915], [8.576, 7.427, 15.904]]}, "run_times": ["melt and quench of 2 cells with the learned potential PET-MAD, 64 runs (164 atoms): 2,013 to 5,082 s each on 4 vCPUs (AMD EPYC, Intel Xeon).", "r²SCAN relaxation, 128 runs (164 atoms): 107 to 628 s each on 16 vCPUs (AMD EPYC, Intel Xeon).", "HSE06 single point, 4 runs (164 atoms): 346 to 918 s each on 16 vCPUs (AMD EPYC, Intel Xeon)."]}